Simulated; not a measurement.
{"material": "amorphous Si₀.₈Nb₀.₂O₂.₁ on Si", "family": "amorphous insulators on silicon, germanium and other cubic channels", "design": {"channel": "Si", "host": "Si", "guest": "Nb", "share": 0.2, "nitrogen": 0}, "what": "one periodic stack of amorphous Si₀.₈Nb₀.₂O₂.₁ and Si(001), with two interfaces", "formula": "Nb8O100Si120", "method": "A stack is periodic, with two abrupt interfaces on Si(001), and has no native oxide, interlayer, hydrogen or fixed charge. The insulator has just enough extra anions to take the electrons of the faces' cut bonds. The insulator was melted and quenched between the faces by the learned potential PET-MAD, with every mass set to 25 u, under restraints that keep the channel whole, its back bonds free of anions, the anions apart and the film unpolarised. Then r²SCAN relaxed it for up to about eight steps at one k-point, with the channel's inner planes held, and lined up the two sides by the potentials at their atoms. The insulator's edges are medians over 6 cells of the glass alone, which PET-MAD quenched and r²SCAN relaxed. They are from PBE0 with 1/ε∞ of exact exchange, in one snapshot of PET-MAD's zero-point and 300 K vibrations. The channel's edges are HSE06's at r²SCAN's lattice, with the valence edge raised as spin–orbit coupling raises r²SCAN's. The code is our DFT code, but for the channel's lattice and spin–orbit shift and the glass's ε∞, which are VASP's.", "check_against_measurements": {"summary": "This method failed its check, against internal photoemission from one group on 12 channels and photoemission from seven groups on silicon. Between channels, a change in the insulator's conduction edge over the channel's valence edge was 0.68 eV off (root mean square), where 0.5 was allowed and predicting no change gives 0.70. A change of insulator was 0.69 eV off for electrons, against 0.64, and 0.87 for holes, against 0.92. Without silica, both were about twice as far off as predicting no change. Against internal photoemission, the conduction edges of insulators other than silica lay 0.5 eV too low on silicon, on average, and 0.5 eV too high on germanium. Barriers for holes were 0.7 eV too high on average, and Al₂O₃'s and HfO₂'s on silicon 0.9 to 2.3 eV too high. Nine of the alloy channels weren't compared, SiGe among them. The channel's gap, which the barrier for electrons subtracts, is unchecked, as are the density, the permittivity and the bonds.", "properties": {}}, "caveats": ["The potential feels no long-range field, and it sets where the ions near the interface end up, and so the interface's dipole. Melting eight pairs again in r²SCAN moved their mean barriers by up to 0.7 eV, and the standard errors leave that out.", "A stack has a gap if r²SCAN gives it over 0.3 eV at its one k-point. The others are averaged in, and the mean is unsound if they are the majority.", "By our own rule, a cell is partly crystallised if its cations' strongest Bragg peak is over half a perfect crystal's. Glassy ones have 0.15 to 0.4 of it, and some lie between.", "The hybrid's gaps of these glasses can miss those of real films by about 2 eV either way. Silica's is 9.9 eV against a measured 8.9 (Afanas'ev and Stesmans, 2000)."], "against_photoemission": "This very pair wasn't compared. In the check's SiO₂ on Si, the insulator's conduction edge over the channel's valence edge is 0.11 eV below the median of 3 series of measurements (whose values span 0.2 eV), and the barrier for holes is 1.13 eV above the median of 5 series of measurements (whose values span 0.5 eV). This design may miss by another amount.", "this_stack": {"electron_barrier_ev": 1.612, "hole_barrier_ev": 4.788, "r2scan_gap_at_one_k_point_ev": 1.249}, "mean_of_all_stacks": {"electron_barrier_ev": null, "hole_barrier_ev": null, "percent_with_a_gap": 40.0}, "partly_crystallised": false, "strongest_bragg_peak_of_the_cations": 0.188, "mean_atom_of_the_channel_faces": {"bonds_to_insulator_anions": 2.0, "bonds_to_insulator_cations": 0.0, "bonds_along_the_face": 0.0, "share_with_under_four_bonds": 0.0}, "largest_force_left_ev_angstrom": 0.126, "quench_ps": 13.8, "structure_from_learned_potential": {"lattice_angstrom": [[10.88, 0.0, 0.0], [0.0, 10.88, 0.0], [0.0, 0.0, 33.06]], "sites_fractional": [["Si", 0.0058, 0.0319, 0.4074], ["Si", 0.2176, 0.2324, 0.4121], ["Si", 0.9632, 0.4863, 0.4098], ["Si", 0.2597, 0.7687, 0.4082], ["Si", 0.4749, 0.9654, 0.4141], ["Si", 0.756, 0.2831, 0.4099], ["Si", 0.5177, 0.5059, 0.4085], ["Si", 0.7043, 0.7318, 0.4127], ["Si", 0.1153, 0.3783, 0.3717], ["Si", 0.3733, 0.125, 0.3756], ["Si", 0.1166, 0.8805, 0.3702], ["Si", 0.3683, 0.6193, 0.3713], ["Si", 0.6233, 0.3784, 0.3647], ["Si", 0.8618, 0.1348, 0.3693], ["Si", 0.6128, 0.8728, 0.3688], ["Si", 0.862, 0.6341, 0.3718], ["Si", 0.9966, 0.2513, 0.3287], ["Si", 0.2508, 0.0022, 0.3304], ["Si", 0.9961, 0.7501, 0.3301], ["Si", 0.2452, 0.4967, 0.3299], ["Si", 0.4953, 0.2443, 0.33], ["Si", 0.7452, 0.9983, 0.3298], ["Si", 0.4937, 0.7433, 0.3284], ["Si", 0.7512, 0.5048, 0.3274], ["Si", 0.125, 0.125, 0.2879], ["Si", 0.375, 0.375, 0.2879], ["Si", 0.125, 0.625, 0.2879], ["Si", 0.375, 0.875, 0.2879], ["Si", 0.625, 0.125, 0.2879], ["Si", 0.875, 0.375, 0.2879], ["Si", 0.625, 0.625, 0.2879], ["Si", 0.875, 0.875, 0.2879], ["Si", 0.0, 0.0, 0.2468], ["Si", 0.25, 0.25, 0.2468], ["Si", 0.0, 0.5, 0.2468], ["Si", 0.25, 0.75, 0.2468], ["Si", 0.5, 0.0, 0.2468], ["Si", 0.75, 0.25, 0.2468], ["Si", 0.5, 0.5, 0.2468], ["Si", 0.75, 0.75, 0.2468], ["Si", 0.125, 0.375, 0.2057], ["Si", 0.375, 0.125, 0.2057], ["Si", 0.125, 0.875, 0.2057], ["Si", 0.375, 0.625, 0.2057], ["Si", 0.625, 0.375, 0.2057], ["Si", 0.875, 0.125, 0.2057], ["Si", 0.625, 0.875, 0.2057], ["Si", 0.875, 0.625, 0.2057], ["Si", 0.0, 0.25, 0.1645], ["Si", 0.25, 0.0, 0.1645], ["Si", 0.0, 0.75, 0.1645], ["Si", 0.25, 0.5, 0.1645], ["Si", 0.5, 0.25, 0.1645], ["Si", 0.75, 0.0, 0.1645], ["Si", 0.5, 0.75, 0.1645], ["Si", 0.75, 0.5, 0.1645], ["Si", 0.125, 0.125, 0.1234], ["Si", 0.375, 0.375, 0.1234], ["Si", 0.125, 0.625, 0.1234], ["Si", 0.375, 0.875, 0.1234], ["Si", 0.625, 0.125, 0.1234], ["Si", 0.875, 0.375, 0.1234], ["Si", 0.625, 0.625, 0.1234], ["Si", 0.875, 0.875, 0.1234], ["Si", 0.0053, 0.9952, 0.0802], ["Si", 0.2609, 0.2426, 0.0818], ["Si", 0.0083, 0.4916, 0.0835], ["Si", 0.2526, 0.7494, 0.0812], ["Si", 0.5031, 0.9992, 0.0785], ["Si", 0.7581, 0.2403, 0.0807], ["Si", 0.5056, 0.4951, 0.085], ["Si", 0.745, 0.7525, 0.0836], ["Si", 0.1394, 0.3703, 0.0424], ["Si", 0.3848, 0.127, 0.0344], ["Si", 0.1281, 0.8655, 0.0367], ["Si", 0.3892, 0.6235, 0.0448], ["Si", 0.6253, 0.3674, 0.0443], ["Si", 0.8875, 0.1216, 0.0361], ["Si", 0.6298, 0.8725, 0.0368], ["Si", 0.8711, 0.6158, 0.0494], ["Si", 0.0382, 0.2381, 0.9973], ["Si", 0.2318, 0.0202, 0.9967], ["Si", 0.9752, 0.7355, 0.0041], ["Si", 0.2876, 0.4816, 0.0052], ["Si", 0.498, 0.2848, 0.9936], ["Si", 0.7911, 0.9608, 0.9974], ["Si", 0.5286, 0.7137, 0.9989], ["Si", 0.7359, 0.5085, 0.0075], ["O", 0.3654, 0.8968, 0.8809], ["O", 0.6523, 0.1952, 0.7215], ["Nb", 0.1171, 0.1769, 0.6947], ["Si", 0.2207, 0.6142, 0.9242], ["O", 0.2591, 0.364, 0.8073], ["Si", 0.0532, 0.9499, 0.8622], ["Si", 0.4704, 0.7202, 0.5508], ["O", 0.0478, 0.0895, 0.7302], ["O", 0.5798, 0.5217, 0.9156], ["O", 0.4656, 0.2238, 0.491], ["O", 0.9352, 0.5787, 0.7076], ["Si", 0.2218, 0.8428, 0.6872], ["O", 0.7455, 0.5005, 0.5775], ["Nb", 0.9129, 0.9393, 0.5013], ["O", 0.4814, 0.037, 0.7374], ["Si", 0.6144, 0.4689, 0.5567], ["Nb", 0.6587, 0.6154, 0.7865], ["Si", 0.072, 0.6744, 0.4721], ["O", 0.1317, 0.1266, 0.9828], ["O", 0.7599, 0.4002, 0.7034], ["O", 0.2007, 0.7615, 0.9212], ["O", 0.497, 0.4255, 0.4499], ["O", 0.6403, 0.6156, 0.9934], ["O", 0.4216, 0.5548, 0.6351], ["O", 0.1971, 0.7036, 0.4472], ["O", 0.5473, 0.5953, 0.5439], ["O", 0.7483, 0.7842, 0.8859], ["O", 0.1155, 0.1256, 0.4215], ["Si", 0.8101, 0.5582, 0.6171], ["O", 0.3255, 0.6922, 0.5414], ["Si", 0.5056, 0.8719, 0.8686], ["Si", 0.3361, 0.0457, 0.7352], ["Si", 0.4424, 0.4082, 0.6273], ["O", 0.0088, 0.3561, 0.7018], ["O", 0.5476, 0.9756, 0.4576], ["O", 0.2458, 0.1305, 0.5166], ["O", 0.5834, 0.2815, 0.9512], ["O", 0.3116, 0.7555, 0.6613], ["Si", 0.6835, 0.9114, 0.8067], ["Si", 0.483, 0.6359, 0.911], ["O", 0.5028, 0.3351, 0.6652], ["O", 0.7156, 0.6706, 0.7316], ["O", 0.9287, 0.8411, 0.5483], ["O", 0.9422, 0.9077, 0.8906], ["O", 0.5911, 0.9552, 0.8973], ["O", 0.3856, 0.3831, 0.9846], ["O", 0.8968, 0.4552, 0.639], ["Si", 0.1911, 0.6425, 0.5554], ["O", 0.1457, 0.0281, 0.5823], ["O", 0.4379, 0.3233, 0.7496], ["O", 0.0979, 0.7666, 0.6976], ["O", 0.0041, 0.5594, 0.4505], ["O", 0.2963, 0.9577, 0.9572], ["Si", 0.6676, 0.3, 0.8134], ["O", 0.1208, 0.2661, 0.567], ["O", 0.206, 0.3151, 0.7329], ["O", 0.7319, 0.7728, 0.8023], ["O", 0.1017, 0.836, 0.8332], ["Nb", 0.5832, 0.3583, 0.7166], ["Si", 0.0546, 0.6999, 0.819], ["O", 0.8433, 0.5906, 0.9087], ["O", 0.8937, 0.6725, 0.6036], ["O", 0.1886, 0.5099, 0.5776], ["O", 0.2796, 0.9087, 0.7274], ["O", 0.4727, 0.7629, 0.5979], ["O", 0.5051, 0.6412, 0.7882], ["O", 0.9248, 0.0008, 0.4472], ["Si", 0.6265, 0.8848, 0.4871], ["O", 0.9897, 0.6186, 0.9723], ["O", 0.975, 0.8986, 0.6214], ["O", 0.4746, 0.7191, 0.9525], ["O", 0.3124, 0.3419, 0.6136], ["O", 0.0382, 0.1328, 0.6446], ["Si", 0.2302, 0.3686, 0.5732], ["Si", 0.1279, 0.4292, 0.8213], ["O", 0.5517, 0.5277, 0.7087], ["O", 0.74, 0.9612, 0.508], ["O", 0.7082, 0.791, 0.4585], ["Si", 0.1265, 0.1277, 0.5467], ["O", 0.7843, 0.4407, 0.9661], ["O", 0.5343, 0.82, 0.5198], ["O", 0.6283, 0.3235, 0.8614], ["O", 0.0107, 0.3331, 0.9599], ["O", 0.1822, 0.9515, 0.6567], ["O", 0.5435, 0.7412, 0.6737], ["Nb", 0.9271, 0.2206, 0.8567], ["O", 0.0257, 0.7069, 0.7708], ["O", 0.6513, 0.4124, 0.7806], ["O", 0.6938, 0.983, 0.7637], ["O", 0.9897, 0.797, 0.4747], ["O", 0.7508, 0.0054, 0.9534], ["O", 0.6128, 0.6158, 0.4203], ["O", 0.5932, 0.18, 0.7971], ["Si", 0.4369, 0.7033, 0.642], ["O", 0.2588, 0.2877, 0.4559], ["O", 0.3105, 0.359, 0.5315], ["Si", 0.6376, 0.6403, 0.6922], ["O", 0.1567, 0.5504, 0.7265], ["O", 0.8461, 0.1335, 0.895], ["Si", 0.3102, 0.2824, 0.7699], ["O", 0.7175, 0.5676, 0.8417], ["Nb", 0.7705, 0.9562, 0.8967], ["O", 0.8856, 0.8456, 0.9877], ["O", 0.1081, 0.6238, 0.5158], ["Si", 0.0813, 0.0013, 0.6255], ["O", 0.0183, 0.0803, 0.8388], ["Nb", 0.9561, 0.4874, 0.9344], ["Si", 0.8047, 0.6601, 0.867], ["O", 0.2843, 0.1275, 0.6965], ["Si", 0.0499, 0.658, 0.726], ["O", 0.1442, 0.578, 0.8265], ["Si", 0.2583, 0.8989, 0.9138], ["O", 0.0611, 0.3453, 0.8551], ["O", 0.7611, 0.992, 0.8389], ["O", 0.3634, 0.8676, 0.4233], ["O", 0.932, 0.6722, 0.843], ["O", 0.8154, 0.2656, 0.8166], ["Si", 0.5699, 0.3232, 0.4775], ["O", 0.8483, 0.3646, 0.8978], ["O", 0.297, 0.1336, 0.7742], ["O", 0.5321, 0.3925, 0.5884], ["O", 0.5205, 0.7235, 0.8745], ["O", 0.0379, 0.4144, 0.7809], ["O", 0.5395, 0.9057, 0.8221], ["Si", 0.8886, 0.4487, 0.6878], ["Nb", 0.6761, 0.3801, 0.9135], ["Si", 0.3205, 0.2487, 0.4987], ["O", 0.6737, 0.2524, 0.4504], ["O", 0.2325, 0.5703, 0.9706], ["O", 0.1034, 0.5363, 0.9072], ["Si", 0.0993, 0.419, 0.7371], ["O", 0.1214, 0.7401, 0.5846], ["O", 0.0059, 0.0771, 0.5219], ["O", 0.6342, 0.3874, 0.5161], ["O", 0.8651, 0.3793, 0.4235], ["O", 0.1599, 0.9896, 0.8934], ["Si", 0.6059, 0.0986, 0.7551], ["O", 0.3481, 0.5777, 0.9019], ["O", 0.7147, 0.6015, 0.6515], ["Si", 0.9793, 0.7839, 0.59]]}, "structure_after_r2scan": {"lattice_angstrom": [[10.88, 0.0, 0.0], [0.0, 10.88, 0.0], [0.0, 0.0, 33.06]], "sites_fractional": [["Si", 0.0123, 0.0367, 0.407], ["Si", 0.2221, 0.2347, 0.411], ["Si", 0.9693, 0.4882, 0.4092], ["Si", 0.2637, 0.7719, 0.4092], ["Si", 0.4782, 0.967, 0.4138], ["Si", 0.763, 0.2872, 0.4099], ["Si", 0.5224, 0.5092, 0.4083], ["Si", 0.7077, 0.7334, 0.4126], ["Si", 0.1186, 0.3797, 0.371], ["Si", 0.3769, 0.1266, 0.3755], ["Si", 0.1199, 0.8816, 0.3708], ["Si", 0.37, 0.621, 0.3723], ["Si", 0.6268, 0.3799, 0.3651], ["Si", 0.8654, 0.1368, 0.3695], ["Si", 0.6161, 0.8743, 0.3689], ["Si", 0.8657, 0.6361, 0.3722], ["Si", 0.9984, 0.2529, 0.3284], ["Si", 0.2529, 0.003, 0.3303], ["Si", 0.9985, 0.7518, 0.3301], ["Si", 0.248, 0.499, 0.3296], ["Si", 0.4981, 0.2464, 0.3297], ["Si", 0.7478, 0.0002, 0.3297], ["Si", 0.4952, 0.7444, 0.3287], ["Si", 0.7535, 0.507, 0.3275], ["Si", 0.125, 0.125, 0.2879], ["Si", 0.375, 0.375, 0.2879], ["Si", 0.125, 0.625, 0.2879], ["Si", 0.375, 0.875, 0.2879], ["Si", 0.625, 0.125, 0.2879], ["Si", 0.875, 0.375, 0.2879], ["Si", 0.625, 0.625, 0.2879], ["Si", 0.875, 0.875, 0.2879], ["Si", 0.0, 0.0, 0.2468], ["Si", 0.25, 0.25, 0.2468], ["Si", 0.0, 0.5, 0.2468], ["Si", 0.25, 0.75, 0.2468], ["Si", 0.5, 0.0, 0.2468], ["Si", 0.75, 0.25, 0.2468], ["Si", 0.5, 0.5, 0.2468], ["Si", 0.75, 0.75, 0.2468], ["Si", 0.125, 0.375, 0.2057], ["Si", 0.375, 0.125, 0.2057], ["Si", 0.125, 0.875, 0.2057], ["Si", 0.375, 0.625, 0.2057], ["Si", 0.625, 0.375, 0.2057], ["Si", 0.875, 0.125, 0.2057], ["Si", 0.625, 0.875, 0.2057], ["Si", 0.875, 0.625, 0.2057], ["Si", 0.0, 0.25, 0.1645], ["Si", 0.25, 0.0, 0.1645], ["Si", 0.0, 0.75, 0.1645], ["Si", 0.25, 0.5, 0.1645], ["Si", 0.5, 0.25, 0.1645], ["Si", 0.75, 0.0, 0.1645], ["Si", 0.5, 0.75, 0.1645], ["Si", 0.75, 0.5, 0.1645], ["Si", 0.125, 0.125, 0.1234], ["Si", 0.375, 0.375, 0.1234], ["Si", 0.125, 0.625, 0.1234], ["Si", 0.375, 0.875, 0.1234], ["Si", 0.625, 0.125, 0.1234], ["Si", 0.875, 0.375, 0.1234], ["Si", 0.625, 0.625, 0.1234], ["Si", 0.875, 0.875, 0.1234], ["Si", 0.0026, 0.9969, 0.0799], ["Si", 0.2611, 0.2433, 0.082], ["Si", 0.0069, 0.4935, 0.0842], ["Si", 0.2499, 0.752, 0.0812], ["Si", 0.5011, 0.0014, 0.0788], ["Si", 0.7556, 0.2424, 0.081], ["Si", 0.5027, 0.4976, 0.0852], ["Si", 0.7445, 0.753, 0.0836], ["Si", 0.1383, 0.373, 0.044], ["Si", 0.3849, 0.1303, 0.0338], ["Si", 0.1248, 0.8675, 0.0361], ["Si", 0.3853, 0.6261, 0.0449], ["Si", 0.623, 0.3704, 0.0449], ["Si", 0.8826, 0.1252, 0.0359], ["Si", 0.6262, 0.8743, 0.0374], ["Si", 0.8726, 0.6178, 0.0492], ["Si", 0.0364, 0.2425, 0.9996], ["Si", 0.2279, 0.0248, 0.9977], ["Si", 0.9687, 0.7396, 0.0027], ["Si", 0.2822, 0.4847, 0.0061], ["Si", 0.4957, 0.294, 0.9938], ["Si", 0.7838, 0.9655, 0.9982], ["Si", 0.5265, 0.7149, 0.9999], ["Si", 0.7332, 0.5127, 0.0092], ["O", 0.3519, 0.898, 0.8812], ["O", 0.6512, 0.2049, 0.7243], ["Nb", 0.1153, 0.1951, 0.6909], ["Si", 0.2083, 0.6163, 0.9259], ["O", 0.2534, 0.3733, 0.8055], ["Si", 0.0404, 0.949, 0.863], ["Si", 0.4652, 0.728, 0.5504], ["O", 0.0435, 0.1062, 0.7254], ["O", 0.5652, 0.5241, 0.9167], ["O", 0.4748, 0.2266, 0.4901], ["O", 0.9287, 0.5921, 0.7057], ["Si", 0.2176, 0.8503, 0.6866], ["O", 0.7434, 0.5247, 0.5752], ["Nb", 0.9159, 0.9402, 0.4995], ["O", 0.4741, 0.0522, 0.7372], ["Si", 0.6138, 0.4789, 0.556], ["Nb", 0.6469, 0.6215, 0.7814], ["Si", 0.074, 0.6787, 0.4713], ["O", 0.129, 0.1326, 0.9835], ["O", 0.7607, 0.407, 0.7026], ["O", 0.1897, 0.7639, 0.9237], ["O", 0.5028, 0.4298, 0.4501], ["O", 0.6406, 0.6201, 0.9933], ["O", 0.4198, 0.5606, 0.6353], ["O", 0.2031, 0.7124, 0.4497], ["O", 0.533, 0.5977, 0.5442], ["O", 0.7386, 0.7782, 0.8882], ["O", 0.1208, 0.1293, 0.4231], ["Si", 0.8042, 0.5755, 0.6164], ["O", 0.3195, 0.7066, 0.5409], ["Si", 0.4919, 0.8723, 0.8686], ["Si", 0.3289, 0.0586, 0.7333], ["Si", 0.4456, 0.4156, 0.6268], ["O", 0.0086, 0.3723, 0.6989], ["O", 0.551, 0.979, 0.4576], ["O", 0.2546, 0.1343, 0.5133], ["O", 0.5829, 0.2942, 0.9513], ["O", 0.3037, 0.7536, 0.6629], ["Si", 0.6701, 0.912, 0.8067], ["Si", 0.471, 0.6394, 0.9123], ["O", 0.5038, 0.3507, 0.6667], ["O", 0.715, 0.7, 0.7295], ["O", 0.9366, 0.8402, 0.5462], ["O", 0.9294, 0.9051, 0.891], ["O", 0.579, 0.9521, 0.8978], ["O", 0.3825, 0.3909, 0.9845], ["O", 0.8908, 0.47, 0.637], ["Si", 0.1886, 0.6489, 0.5551], ["O", 0.1633, 0.0337, 0.5798], ["O", 0.4349, 0.3318, 0.749], ["O", 0.0904, 0.7836, 0.6999], ["O", 0.0163, 0.5589, 0.4497], ["O", 0.2883, 0.9624, 0.9573], ["Si", 0.6629, 0.3066, 0.8145], ["O", 0.1296, 0.2692, 0.5638], ["O", 0.2053, 0.3316, 0.7303], ["O", 0.7216, 0.7757, 0.8016], ["O", 0.0879, 0.835, 0.834], ["Nb", 0.5851, 0.367, 0.718], ["Si", 0.0393, 0.6998, 0.8199], ["O", 0.8049, 0.5621, 0.9057], ["O", 0.8852, 0.695, 0.6072], ["O", 0.1951, 0.5132, 0.5751], ["O", 0.2758, 0.9206, 0.7259], ["O", 0.4656, 0.7693, 0.598], ["O", 0.496, 0.6554, 0.7865], ["O", 0.928, 0.0075, 0.4466], ["Si", 0.6296, 0.8881, 0.4869], ["O", 0.9696, 0.6314, 0.967], ["O", 0.9805, 0.9149, 0.6182], ["O", 0.4678, 0.7219, 0.9539], ["O", 0.3186, 0.3472, 0.6117], ["O", 0.0505, 0.1438, 0.6401], ["Si", 0.2381, 0.3722, 0.5704], ["Si", 0.1193, 0.4319, 0.8197], ["O", 0.5616, 0.5425, 0.7147], ["O", 0.7436, 0.9629, 0.5084], ["O", 0.7109, 0.7933, 0.4588], ["Si", 0.1364, 0.1301, 0.5435], ["O", 0.7836, 0.4424, 0.9682], ["O", 0.5372, 0.8244, 0.5203], ["O", 0.6303, 0.3366, 0.8622], ["O", 0.011, 0.3444, 0.963], ["O", 0.1879, 0.9546, 0.6538], ["O", 0.5344, 0.7497, 0.6738], ["Nb", 0.9185, 0.2194, 0.857], ["O", 0.0072, 0.709, 0.7718], ["O", 0.6457, 0.4152, 0.7801], ["O", 0.6818, 0.9895, 0.7649], ["O", 0.9856, 0.7978, 0.4713], ["O", 0.7395, 0.0057, 0.9539], ["O", 0.6177, 0.6172, 0.4214], ["O", 0.5838, 0.1876, 0.7992], ["Si", 0.43, 0.709, 0.6418], ["O", 0.2679, 0.2947, 0.4539], ["O", 0.3211, 0.3629, 0.5296], ["Si", 0.6352, 0.656, 0.692], ["O", 0.1496, 0.5665, 0.7266], ["O", 0.8355, 0.1289, 0.8938], ["Si", 0.3051, 0.2938, 0.7678], ["O", 0.7016, 0.5743, 0.8368], ["Nb", 0.7581, 0.9538, 0.8973], ["O", 0.8803, 0.8525, 0.9886], ["O", 0.1013, 0.6351, 0.5166], ["Si", 0.0926, 0.0107, 0.622], ["O", 0.0091, 0.0791, 0.8391], ["Nb", 0.948, 0.4846, 0.9341], ["Si", 0.787, 0.655, 0.8665], ["O", 0.2806, 0.1401, 0.6944], ["Si", 0.0399, 0.6712, 0.7263], ["O", 0.1324, 0.5806, 0.826], ["Si", 0.2467, 0.9009, 0.9148], ["O", 0.0553, 0.3443, 0.8526], ["O", 0.7475, 0.9888, 0.8398], ["O", 0.3674, 0.8703, 0.4246], ["O", 0.9213, 0.6664, 0.8462], ["O", 0.8093, 0.2665, 0.8163], ["Si", 0.5772, 0.3283, 0.4771], ["O", 0.8563, 0.3531, 0.9001], ["O", 0.286, 0.1457, 0.7719], ["O", 0.5432, 0.4001, 0.5903], ["O", 0.5067, 0.7245, 0.8748], ["O", 0.0323, 0.4194, 0.7784], ["O", 0.5259, 0.9072, 0.8221], ["Si", 0.8856, 0.4613, 0.6858], ["Nb", 0.6781, 0.3957, 0.9146], ["Si", 0.3297, 0.2532, 0.4962], ["O", 0.684, 0.2583, 0.4515], ["O", 0.2153, 0.5692, 0.9721], ["O", 0.0929, 0.5383, 0.907], ["Si", 0.0966, 0.4324, 0.7352], ["O", 0.1193, 0.7375, 0.5875], ["O", 0.0137, 0.0753, 0.5211], ["O", 0.6365, 0.3948, 0.5165], ["O", 0.8716, 0.3827, 0.4242], ["O", 0.1457, 0.9887, 0.8947], ["Si", 0.5981, 0.1077, 0.757], ["O", 0.3361, 0.5806, 0.9041], ["O", 0.7045, 0.6079, 0.651], ["Si", 0.9805, 0.7934, 0.5898]]}, "definitions": "The barrier for holes is the channel's valence edge less the insulator's, and that for electrons is the insulator's conduction edge less the channel's. By our own rule, the glass's valence edge passes over one filled level for every 20 anions, which in oxides usually puts it 0.2 to 0.7 eV under the highest, and with nitrogen can put it further. Its conduction edge passes over up to as many empty levels that are spread over fewer than ten atoms.", "notes_on_the_results": {"why_null": "Most of this design's stacks have no gap, so charge can cross their interfaces and pin the line-up. The mean barriers are left null, as are those of each stack with no gap."}, "run_times": ["r²SCAN and HSE06 on the channel's crystal in our DFT code (8 atoms): 26 s on 16 vCPUs (Intel Xeon).", "melt, quench and vibrations of the glass with PET-MAD, 6 runs (124 atoms): 2,899 to 3,081 s each on 4 vCPUs (AMD EPYC).", "r²SCAN relaxation of the glass in our DFT code, 6 runs (124 atoms): 140 to 520 s each on 16 vCPUs (AMD EPYC, Intel Xeon).", "levels of the glass in our DFT code, once with HSE06 and twice with dielectric-dependent PBE0, 6 runs (124 atoms): 265 to 949 s each on 16 vCPUs (AMD EPYC, Intel Xeon).", "melt and quench of the insulator on the channel with PET-MAD, 10 runs (228 atoms): 912 to 1,240 s each on 16 vCPUs (AMD EPYC).", "r²SCAN relaxation of the stack in our DFT code, 10 runs (228 atoms): 105 to 507 s each on 16 vCPUs (AMD EPYC, Intel Xeon)."]}